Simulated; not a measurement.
{"formula": "TlIn2WF8", "space_group": "C2/m", "property": "altermagnetism and spin splitting", "method": {"name": "r²SCAN+U (U = 3 eV on W)", "program": "dft", "known_error": "Its classing of a given order agreed with a second analysis for all 137 antiferromagnets in our tests, so it is as sure as the calculated order and structure."}, "notes": ["The values leave out spin–orbit coupling.", "The remaining notes are on the crystal's structure and ground state.", "The gap in r²SCAN+U may be too narrow, but a U on Mo or W can also open a gap in a crystal that is really a metal.", "The magnetic orders were compared without spin–orbit coupling, which is strong on W, and can change which is lowest.", "r²SCAN+U can choose the wrong magnetic order, or give one to a crystal that really has none."], "caution": "The crystal's structure or ground state is in some doubt; see the notes after the results.", "values": {"is_altermagnet": false, "largest_spin_moment_within_a_sphere_μB": 0.92}, "structure": {"cell": {"a": 7.982, "b": 7.874, "c": 6.98, "beta": 99.96}, "sites": [["Tl", "2a", 0, 0, 0], ["In", "4i", 0.49, 0, 0.7336], ["W", "2c", 0, 0, 0.5], ["F", "4g", 0, 0.3432, 0], ["F", "4i", 0.2109, 0, 0.7146], ["F", "8j", 0.104, 0.1753, 0.3621]], "relaxed_in": "r²SCAN+U (U = 3 eV on W)", "starting_structure": "a calculated one from the Alexandria database"}, "ground_state": {"method": "r²SCAN+U", "program": "dft", "energy_above_hull_meV_per_atom": 184, "magnetic_order": "antiferromagnetic"}, "notes_on_the_results": {"notes": ["In the calculated order, spins are opposed in all of the W–W pairs at 5.61 Å and in all at 6.98 Å. The real crystal's pattern can be another.", "It isn't an altermagnet, since a translation takes one spin's atoms to the other's, which makes the two spins' bands the same at every k-point. None of the orders that were searched is one.", "The remaining notes are on the crystal's structure and ground state.", "The crystal's relaxation began in space group P-1 with 12 atoms in the primitive cell, and ended within 0.03 Å of the higher symmetry of space group C2/m.", "The lowest calculated mixture of competing phases rests on the fitted energy of W, with which that metal's compounds are usually off by 0.1 eV for each of its atoms, and seldom by over 0.3. Alloys and other metal-rich compounds of W are left out in r²SCAN+U, and one of them might lower the mixture."]}}